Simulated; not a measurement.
{"material": "amorphous SiO₂/largely crystalline HfO₂ with an oxide layer of 75% Eu and 25% La", "family": "dipole layers between amorphous silica and largely crystalline hafnia", "design": {"dopant": "Eu", "codopant": "La", "share": 25}, "added_cations_1e14_per_cm2": {"Eu": 5.44, "La": 1.81}, "method": "Learned potentials made this structure. NEP89 quenched the two films, and PET-MAD relaxed them, and then, with every mass set to 25 u, melted the middle of the stack at 5000 K, held it at 3200 K for 4.5 ps, cooled it to 1400 K in 9 ps and then to 100 K, and relaxed it. r²SCAN in VASP at 420 eV (PAW, Γ point, dipole correction) then relaxed it for up to 12 steps, towards 0.12 eV/Å. Atoms tagged 0 stayed where the potentials put them, and those tagged 2 moved as one body. A threshold shift is the vacuum step of a blank, which is the same stack with a layer of HfO₂, less this stack's. The learned potential is poor for open 4f shells, so it melted Y in place of Eu, and only the DFT relaxation tells the two apart. There Eu is trivalent, with its 4f electrons held in the core, so their levels are left out of the gap. Our DFT code has no PAW file of Eu, Gd or Yb with 4f in the core, so VASP calculated these cells. The undoped ones are our DFT code's.", "check_against_measurements": "This method missed its check: for six elements, differences between mean shifts were 0.32 V off, where 0.25 was allowed and predicting no change gives 0.44. That supports a large change's direction, and not its size. The other quantities are unchecked. No measured shift was compared for Eu.", "limits": "There is no silicon channel, gate metal or fixed charge, and the layer was put at the interface by hand. The potentials have no explicit long-range electrostatics. PET-MAD's energies favour large dipoles more than r²SCAN's do, so it probably exaggerates differences between layers. The slab's free faces can set its gap. The melt's height is fixed by an assumed volume for each oxide, which the added thickness mostly repeats.", "note": "This is one small glass. Its step scatters from glass to glass by 0.6 to 1.2 V, depending on the layer, so only the mean of many is a prediction. A state's shares are of its weight inside VASP's PAW spheres, and another division would give other shares.", "zero_of_the_shifts": "The blank only adds HfO₂ to HfO₂, which should shift nothing, yet its vacuum step lies 0.26 ± 0.05 V from that of the stack with no layer, for an unknown cause. So the zero of these shifts is unsure by about that much, and those from the blank were mostly more negative than the measured ones.", "threshold_shift_of_all_cells_V": {"mean": -0.453, "standard_error": 0.068, "cells": 128, "mean_from_the_stack_with_no_layer": -0.188}, "r2SCAN": {"vacuum_step_hafnia_less_silica_eV": -2.245, "slab_gap_eV": 3.836, "highest_filled_state_shares": {"O": 0.92, "Si": 0.01, "Hf": 0.0, "Eu": 0.07, "La": 0.0}, "lowest_empty_state_shares": {"O": 0.14, "Si": 0.0, "Hf": 0.86, "Eu": 0.0, "La": 0.0}, "threshold_shift_V": 1.246, "largest_force_left_eV_per_angstrom": 0.284, "dopants": {"Eu": {"effective_coordination_number": 5.42, "oxygen_bond_angstrom": 2.287, "share_of_its_oxygens_on_Si": 0.44, "share_of_its_oxygens_on_Hf": 0.6}, "La": {"effective_coordination_number": 4.8, "oxygen_bond_angstrom": 2.358, "share_of_its_oxygens_on_Si": 0.44, "share_of_its_oxygens_on_Hf": 0.56}}, "Si_O_Si_bridges": 42, "oxygens_on_one_Si": 12, "O_O_bonds": 0}, "structure_from_the_learned_potentials": {"cell_angstrom": [10.5, 10.5, 30.0], "elements": "O O Si Si Si Si O Si O O O Si O O O O O O O O Si Si Si Si O O O O O O O Si O O O O O O Si O Si O O O Si Si Si Si O O Si Si Si O O O Si O O O O O O Si Si Si O O O O O O Hf O O O Hf O Hf O O Hf Hf O Hf O O O O Hf O Hf Hf O O O O O O O O O O O O O O O O Hf O O Hf Hf O Hf O O O O Hf Hf Hf O Hf Hf Hf Hf O O O O O O Hf O O O O Hf Hf O O Hf O O O O O Eu O Eu Eu La O O O O La Eu Eu O O Eu", "tags": "01000011111001110101001001000010001001101101101111101111101100010011000011211122222122212221112211222121211111121222211212121221121122211211212111111111111111111111", "positions_angstrom": [[1.488, 1.186, 7.25], [3.567, 0.997, 10.633], [5.208, 3.607, 6.594], [2.001, 6.512, 8.815], [0.108, 1.765, 7.944], [2.524, 10.424, 7.024], [8.584, 2.276, 10.788], [9.618, 8.574, 14.638], [2.571, 2.497, 12.452], [2.322, 10.311, 12.71], [5.539, 1.469, 15.623], [10.142, 4.735, 8.244], [2.964, 9.984, 8.543], [9.01, 8.888, 13.184], [5.289, 9.529, 10.113], [7.91, 0.6, 13.881], [0.076, 7.246, 5.45], [9.965, 0.562, 12.025], [6.92, 10.474, 6.462], [6.529, 5.457, 13.852], [5.449, 0.636, 6.796], [6.545, 5.991, 6.735], [1.501, 3.697, 12.649], [3.738, 6.014, 6.459], [5.057, 3.62, 8.21], [6.731, 3.717, 9.979], [7.717, 6.801, 5.979], [5.443, 2.107, 6.117], [2.614, 6.814, 5.626], [1.752, 9.341, 6.092], [2.321, 7.041, 10.313], [5.653, 4.68, 9.273], [9.348, 0.839, 7.435], [1.266, 7.563, 7.818], [7.148, 7.757, 10.558], [9.539, 5.99, 7.424], [3.376, 6.123, 8.044], [1.82, 7.704, 12.854], [8.188, 3.801, 10.564], [9.103, 8.836, 6.565], [2.136, 9.054, 13.732], [0.289, 1.615, 9.566], [10.342, 3.314, 7.464], [9.156, 9.479, 15.925], [5.204, 2.123, 14.185], [9.23, 7.217, 6.379], [3.255, 1.063, 12.24], [8.538, 10.382, 12.599], [4.843, 5.348, 10.445], [9.188, 4.539, 9.547], [10.113, 1.834, 11.04], [4.172, 0.146, 9.421], [2.628, 6.656, 11.867], [4.6, 1.047, 13.13], [8.012, 4.588, 12.01], [2.137, 5.12, 12.132], [7.434, 4.127, 13.503], [7.96, 9.428, 8.659], [0.263, 3.155, 11.744], [7.6, 10.191, 11.283], [6.523, 4.466, 6.168], [3.907, 4.44, 6.031], [3.986, 0.092, 6.276], [6.97, 9.27, 10.072], [1.427, 7.761, 6.202], [8.323, 10.082, 7.233], [4.043, 3.168, 14.711], [4.116, 6.772, 12.52], [5.176, 6.732, 6.268], [1.083, 5.178, 8.855], [6.45, 5.825, 8.386], [5.37, 0.556, 8.416], [7.396, 1.642, 20.305], [1.893, 3.957, 17.171], [7.502, 4.272, 22.728], [5.892, 9.437, 16.746], [4.327, 8.222, 16.351], [9.254, 0.88, 20.839], [7.503, 8.053, 24.106], [0.508, 6.806, 22.525], [4.003, 4.278, 22.737], [5.753, 5.388, 23.011], [4.001, 8.056, 24.112], [7.256, 0.718, 18.567], [5.753, 0.144, 23.019], [0.503, 4.277, 22.737], [9.252, 1.507, 24.499], [5.702, 0.41, 20.856], [2.252, 1.512, 24.507], [4.002, 2.808, 24.13], [5.753, 1.509, 24.497], [0.436, 7.085, 20.514], [7.541, 7.047, 20.456], [3.982, 3.143, 18.706], [2.253, 9.204, 24.543], [2.253, 3.956, 24.55], [2.261, 5.661, 20.889], [2.316, 2.885, 20.596], [9.249, 3.952, 24.548], [0.505, 9.531, 22.727], [3.995, 1.559, 22.544], [5.854, 8.111, 20.27], [2.251, 6.762, 24.49], [3.815, 0.548, 18.692], [7.501, 1.554, 22.542], [7.508, 5.981, 18.748], [9.251, 8.104, 20.209], [5.764, 5.658, 20.849], [3.887, 8.363, 18.451], [5.775, 4.394, 19.022], [9.449, 7.05, 15.12], [3.991, 6.807, 22.526], [0.322, 0.074, 16.702], [0.505, 8.054, 24.111], [5.755, 9.2, 24.538], [2.253, 0.15, 23.024], [7.503, 9.527, 22.72], [1.236, 8.851, 17.548], [9.446, 1.507, 16.61], [4.001, 9.531, 22.727], [2.321, 9.658, 19.064], [0.502, 2.807, 24.131], [4.022, 1.794, 20.387], [9.254, 6.757, 24.479], [0.591, 1.638, 20.4], [9.253, 5.388, 23.011], [2.252, 5.394, 23.015], [4.038, 6.986, 20.341], [2.909, 6.686, 16.049], [5.756, 3.954, 24.549], [5.693, 2.902, 20.493], [2.248, 0.339, 20.858], [5.751, 6.76, 24.477], [0.504, 1.559, 22.544], [7.503, 2.805, 24.127], [0.626, 5.951, 18.876], [0.2, 3.341, 19.394], [9.251, 9.197, 24.536], [1.643, 1.325, 16.0], [9.255, 4.67, 18.992], [9.254, 0.144, 23.02], [5.565, 6.849, 15.813], [7.501, 6.8, 22.523], [2.249, 4.353, 19.158], [6.366, 2.918, 13.373], [8.47, 3.965, 14.708], [9.275, 5.609, 20.872], [0.746, 9.119, 14.693], [1.14, 3.978, 14.181], [5.698, 9.776, 18.864], [6.079, 4.294, 17.086], [7.469, 5.626, 16.074], [0.019, 3.245, 15.853], [4.076, 5.442, 14.583], [3.375, 9.031, 14.765], [0.816, 0.571, 18.682], [2.168, 8.169, 20.407], [3.985, 5.614, 18.937], [0.792, 6.657, 16.604], [3.499, 2.274, 16.701], [6.136, 6.427, 11.742], [7.802, 3.395, 19.36], [9.481, 4.887, 17.02], [7.472, 0.515, 16.08]]}, "structure_after_r2SCAN": {"cell_angstrom": [10.5, 10.5, 30.0], "elements": "O O Si Si Si Si O Si O O O Si O O O O O O O O Si Si Si Si O O O O O O O Si O O O O O O Si O Si O O O Si Si Si Si O O Si Si Si O O O Si O O O O O O Si Si Si O O O O O O Hf O O O Hf O Hf O O Hf Hf O Hf O O O O Hf O Hf Hf O O O O O O O O O O O O O O O O Hf O O Hf Hf O Hf O O O O Hf Hf Hf O Hf Hf Hf Hf O O O O O O Hf O O O O Hf Hf O O Hf O O O O O Eu O Eu Eu La O O O O La Eu Eu O O Eu", "tags": "01000011111001110101001001000010001001101101101111101111101100010011000011211122222122212221112211222121211111121222211212121221121122211211212111111111111111111111", "positions_angstrom": [[1.488, 1.186, 7.25], [3.555, 1.081, 10.547], [5.208, 3.607, 6.594], [2.001, 6.512, 8.815], [0.108, 1.765, 7.944], [2.524, 10.424, 7.024], [8.606, 2.299, 10.757], [9.609, 8.673, 14.542], [2.653, 2.7, 12.296], [2.262, 10.524, 12.643], [5.489, 1.576, 15.484], [10.142, 4.735, 8.244], [2.964, 9.984, 8.543], [8.943, 8.976, 13.117], [5.278, 9.541, 10.132], [7.949, 0.759, 13.764], [0.076, 7.246, 5.45], [9.996, 0.587, 11.978], [6.92, 10.474, 6.462], [6.57, 5.503, 13.81], [5.449, 0.636, 6.796], [6.545, 5.991, 6.735], [1.519, 3.826, 12.565], [3.738, 6.014, 6.459], [5.057, 3.62, 8.21], [6.718, 3.772, 10.057], [7.717, 6.801, 5.979], [5.443, 2.107, 6.117], [2.614, 6.814, 5.626], [1.752, 9.341, 6.092], [2.324, 7.152, 10.266], [5.653, 4.68, 9.273], [9.348, 0.839, 7.435], [1.266, 7.563, 7.818], [7.222, 7.831, 10.57], [9.539, 5.99, 7.424], [3.376, 6.123, 8.044], [1.814, 7.893, 12.769], [8.208, 3.827, 10.564], [9.103, 8.836, 6.565], [2.108, 9.247, 13.635], [0.322, 1.642, 9.559], [10.342, 3.314, 7.464], [9.138, 9.523, 15.861], [5.186, 2.222, 14.037], [9.23, 7.217, 6.379], [3.246, 1.219, 12.131], [8.538, 10.474, 12.507], [4.78, 5.368, 10.394], [9.177, 4.561, 9.531], [10.139, 1.873, 11.015], [4.172, 0.146, 9.421], [2.587, 6.782, 11.822], [4.614, 1.137, 12.983], [8.107, 4.624, 12.003], [2.015, 5.275, 12.014], [7.47, 4.17, 13.454], [7.96, 9.428, 8.659], [0.263, 3.184, 11.755], [7.581, 10.306, 11.216], [6.523, 4.466, 6.168], [3.907, 4.44, 6.031], [3.986, 0.092, 6.276], [6.975, 9.32, 10.052], [1.427, 7.761, 6.202], [8.323, 10.082, 7.233], [4.029, 3.27, 14.535], [4.069, 6.834, 12.501], [5.176, 6.732, 6.268], [1.083, 5.178, 8.855], [6.45, 5.825, 8.386], [5.37, 0.556, 8.416], [7.402, 1.876, 20.15], [1.911, 4.169, 17.049], [7.507, 4.514, 22.531], [5.902, 9.593, 16.578], [4.334, 8.395, 16.193], [9.256, 1.076, 20.677], [7.508, 8.295, 23.91], [0.512, 7.048, 22.328], [4.007, 4.52, 22.54], [5.758, 5.63, 22.814], [4.006, 8.298, 23.916], [7.28, 0.968, 18.428], [5.758, 0.386, 22.823], [0.507, 4.519, 22.54], [9.257, 1.749, 24.303], [5.709, 0.644, 20.701], [2.256, 1.754, 24.31], [4.007, 3.05, 23.934], [5.758, 1.751, 24.3], [0.433, 7.3, 20.317], [7.546, 7.219, 20.26], [3.978, 3.35, 18.602], [2.258, 9.446, 24.347], [2.257, 4.198, 24.353], [2.265, 5.866, 20.715], [2.293, 3.059, 20.417], [9.254, 4.194, 24.352], [0.51, 9.773, 22.53], [4.0, 1.801, 22.347], [5.86, 8.272, 20.137], [2.256, 7.004, 24.294], [3.822, 0.738, 18.528], [7.506, 1.796, 22.345], [7.515, 6.162, 18.551], [9.246, 8.282, 19.942], [5.78, 5.844, 20.666], [3.893, 8.535, 18.307], [5.762, 4.577, 18.868], [9.5, 7.13, 14.977], [3.995, 7.049, 22.33], [0.327, 0.137, 16.564], [0.509, 8.296, 23.915], [5.76, 9.442, 24.342], [2.258, 0.392, 22.828], [7.508, 9.769, 22.524], [1.231, 8.948, 17.456], [9.485, 1.566, 16.532], [4.006, 9.773, 22.53], [2.34, 9.833, 18.904], [0.507, 3.049, 23.935], [4.021, 1.995, 20.218], [9.259, 6.999, 24.282], [0.59, 1.804, 20.205], [9.257, 5.63, 22.814], [2.257, 5.636, 22.819], [4.038, 7.188, 20.156], [2.968, 6.856, 15.946], [5.76, 4.196, 24.353], [5.692, 3.105, 20.334], [2.269, 0.534, 20.684], [5.756, 7.002, 24.281], [0.509, 1.801, 22.348], [7.507, 3.047, 23.931], [0.627, 6.116, 18.735], [0.181, 3.498, 19.221], [9.256, 9.439, 24.34], [1.65, 1.398, 15.901], [9.272, 4.85, 18.851], [9.259, 0.386, 22.823], [5.597, 7.077, 15.613], [7.506, 7.042, 22.326], [2.253, 4.543, 19.02], [6.379, 2.996, 13.264], [8.476, 3.978, 14.676], [9.275, 5.83, 20.702], [0.709, 9.293, 14.588], [1.224, 4.114, 14.111], [5.745, 9.953, 18.715], [5.98, 4.468, 16.924], [7.496, 5.816, 15.966], [0.023, 3.339, 15.752], [4.134, 5.529, 14.549], [3.34, 9.244, 14.678], [0.827, 0.703, 18.532], [2.165, 8.364, 20.248], [3.982, 5.808, 18.782], [0.838, 6.742, 16.441], [3.53, 2.397, 16.579], [6.117, 6.47, 11.678], [7.79, 3.615, 19.203], [9.513, 5.045, 16.91], [7.49, 0.678, 15.94]]}, "run_times": ["melt and quench of 2 cells with the learned potential PET-MAD, 64 runs (164 atoms): 1,841 to 7,386 s each on 4 vCPUs (AMD EPYC, Intel Xeon).", "r²SCAN relaxation in VASP, 128 runs (164 atoms): 1,684 to 7,032 s each on 16 vCPUs (AMD EPYC, Intel Xeon).", "HSE06 single point in VASP, 4 runs (164 atoms): 1,469 to 5,395 s each on 16 vCPUs (AMD EPYC, Intel Xeon)."]}